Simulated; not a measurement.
{"formula": "CdSb", "space_group": "Pbca", "property": "relaxed structure and ground state", "method": {"name": "r²SCAN", "program": "ABINIT 10.8.3", "in_general": "The crystal is relaxed with density functional theory in ABINIT, a plane-wave PAW code, using r²SCAN, a meta-GGA functional, with spin. DFT starts from a learned potential's guess (PET-MAD or PET-OMat) where that lies near the starting structure, and from the starting structure too where the guess goes far. A few collinear magnetic orders are tried wherever a moment survives, and the relaxation keeps the starting symmetry unless such an order lowers it. All this is at 0 K, for perfectly ordered crystals, without zero-point energy, spin–orbit coupling, a Hubbard U or long-range dispersion forces. ABINIT's PAW files are the JTH set, which was made with PBE."}, "values": {"volume_Å3_per_atom": 29.46, "density_g_per_cm3": 6.6, "formation_energy_eV_per_atom": -0.111, "band_gap_eV": 0.34, "least_direct_gap_eV": 0.58, "magnetic_order": "none"}, "structure": {"cell": {"a": 6.56, "b": 8.311, "c": 8.646}, "sites": [["Cd", "8c", 0.0469, 0.1196, 0.1336], ["Sb", "8c", 0.1382, 0.5745, 0.8974]], "relaxed_in": "r²SCAN", "starting_structure": "a measured one from the Crystallography Open Database", "before_relaxation": {"space_group": "Pbca", "cell": {"a": 6.471, "b": 8.253, "c": 8.526}, "sites": [["Cd", "8c", 0.044, 0.119, 0.128], ["Sb", "8c", 0.136, 0.572, 0.892]]}}, "measured": ["Measured at an unlisted temperature: a = 6.471 Å, b = 8.253 Å and c = 8.526 Å (Wyckoff, Crystal Structures, volume 1, 1963; COD 9008881). The relaxed volume is 3.5% larger. In the measured cell, the relaxed fractional coordinates put every atom within 0.06 Å of its measured place."], "notes_on_the_results": {"notes": ["Relaxed CdSb: space group Pbca, 16 atoms in the primitive cell, 29.46 Å³ per atom, 6.60 g/cm³", "Neighbours: Cd has 4 Sb at 2.83 to 3.14 Å and 1 Cd at 3.11 Å. Sb has 1 Sb at 2.82 Å and 4 Cd at 2.83 to 3.14 Å.", "Formation energy: −0.111 eV per atom, from hcp Cd (space group P6_3/mmc) and rhombohedral Sb (space group R-3m).", "Magnetism: no moments survive from a start with parallel spins.", "Band gap (r²SCAN): 0.34 eV, indirect, from a point near k = (0.43, 0, 0) to a point near k = (0.28, 0.23, 0.13). At their nearest, the two edges' k-points lie 0.25 Å⁻¹ apart. The least direct gap is 0.58 eV, at a point near k = (0.47, 0, 0). Here k is in the reciprocal axes of the conventional cell."]}, "run_times": {"this_calculation": ["ABINIT, r²SCAN single point, 3 runs (16 atoms): from 8.7 min (54 k-points) to 13 min (3×3×3 k-mesh, spin-polarised, light settings) on 16 vCPUs, summing to 33 min.", "The learned potential PET-OMat, finite-difference Hessian to precondition DFT's relaxation (16 atoms): 15 s on 4 vCPUs (AMD EPYC).", "ABINIT, r²SCAN relaxation (16 atoms, 24 k-points, 4 steps): 27 min on 16 vCPUs (Intel Xeon).", "ABINIT, r²SCAN single point with band energies (16 atoms, 54 k-points, bands at 163 k-points): 53 min on 16 vCPUs (Intel Xeon).", "Together these used 30 vCPU-hours."]}}